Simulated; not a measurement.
{"material": "amorphous Sc₂O₃", "defect": "Ga in place of Sc", "method": "These results are calculated by density functional theory, in the hybrid HSE06 unless a key names another functional. The film is modelled by 6 periodic cells, with no surface, which were chosen from 11 for a low energy and a wide gap. First the learned potential PET-MAD-S 1.6 quenched them from the melt at about 300 K/ps, with springs to keep hot anions from pairing. r²SCAN then aged each by keeping whichever of over 100 local disturbances lowered it, and r²SCAN+rVV10 relaxed it to zero stress. Plain r²SCAN then relaxed its atoms once more. Each site is a random Sc atom of a cell. The film only relaxes about the defect, and isn't melted or annealed with it, so an impurity that was there during growth may be bonded otherwise. Our plane-wave PAW DFT code relaxed each charge at fixed volume and spin, first in r²SCAN (500 eV) from distorted starts and from the neighbouring charges' structures, and then in HSE06 (450 eV) from the best of those, at Γ. Spin–orbit coupling and zero-point motion are left out. Charged cells have Kumagai and Oba's correction, and vertical levels that of Gake et al., both in our own code, with the film's dielectric constants from perturbation theory in r²SCAN, at Γ in one to three of its cells.", "known_error": "In our tests, mostly on vacancies, H and main-group guests in oxides and nitrides, a site's thermodynamic level in HSE06 moved by 0.05 eV in VASP at the same structures (root mean square), by 0.2 in a cell four times as large, and by 0.2 with 60% more starts, which moved a mean of six sites by 0.1. Most hardly moved, and a few by 1 eV or more. Those starts moved HSE06's vertical levels by 0.4 eV, and formation energies in both HSE06 and r²SCAN by 0.2, apart from two sites in Si₃N₄. Where we compared them, HSE06's gaps of such cells lay from about 1.5 eV under measured ones (SiO₂ and AlN) to about 1 over (Nb₂O₅), so whether a level near an edge is in a real film's gap isn't settled.", "check_against_measurements": "In HSE06, eleven vertical levels in amorphous oxides were 0.9 eV from measured absorption, photoemission and detrapping energies (root mean square), which misses our bar of 0.6, though an absorption also has the attraction that these leave out. The error in a change was 1.2 eV, against 2.1 for predicting none. HSE06's thermodynamic levels in two silicate glasses failed against redox potentials in melts: under 80% of pairs were in order, and changes were worse than predicting none. A melt compensates each charge and these cells don't, and the errors follow the defect's charge, by about 1 eV for each unit.", "definitions": "A level is the Fermi level at which two relaxed charges are equal in energy, whatever barrier lies between them. A vertical level keeps the atoms of its first charge, and has no attraction between electron and hole. Each method's edges are its own highest filled and lowest empty levels of the same cell with nothing added. They can be tail states, and they and the film's own traps can lie on the miscoordinated atoms that a fast quench leaves. U is the level at which a charge gains an electron less that at which it loses one. It is given only at sites where every carrier is on or beside the defect, and the spin on the Ga changes in both steps with no bond between anions made or broken, so its mean needn't be the difference of the mean levels. A carrier counts as spread if under about half of it lies in a sphere of 15 atoms' volume. So small a cell can't hold a shallow, hydrogen-like state. A state with no unpaired electron is spin-restricted. Each method has its own state of each charge, which is the lowest that it found, except that one with a spread carrier has to be 0.7 eV lower to count, and one with a carrier trapped elsewhere 0.5 eV. Charges that weren't tried can be lower, as the film itself can trap further carriers. A bond is any contact within 0.45 Å of the covalent radii's sum that no third atom bridges at over 80°. Formation energies have the Fermi level at the method's own valence edge, and exchange atoms with α-Ga and hcp Sc. They leave out what the glass itself gained, where undoing the defect shows a gain. If the Ga held all the change, its formal valence would be the charge plus 3. An atom's spin or share is that in its Voronoi cell.", "charges_tried": ["+1", "0", "−1", "−2"], "site": "6 of 6", "place_angstrom": [6.76, 10.26, 0.19], "bonds_of_the_Sc_that_was_there_in_r2scan": "O at 2.01, O at 2.01, O at 2.09, O at 2.11, O at 2.27, O at 2.34 Å", "the_host_cells_atoms_by_number_of_bonds_in_r2scan": {"O": {"3": 11, "4": 47, "5": 5}, "Sc": {"5": 11, "6": 26, "7": 5}}, "structure_before_relaxing_made_from_the_r2scan_host": {"lattice_angstrom": [[10.749, 0.004, 0.119], [0.006, 10.828, -0.389], [0.119, -0.389, 11.073]], "positions_angstrom": {"O1": [7.87, 3.09, 1.65], "O2": [8.05, 6.37, 4.39], "O3": [10.41, 5.9, 5.78], "O4": [9.61, 8.1, 2.52], "O5": [0.47, 0.42, 10.65], "O6": [5.82, 0.09, 9.94], "O7": [10.68, 8.54, 6.09], "O8": [8.49, 8.98, 4.66], "O9": [9.65, 0.44, 4.93], "O10": [7.33, 9.63, 2.13], "O11": [8.49, 6.71, 7.61], "O12": [3.04, 10.02, 10.82], "O13": [5.06, 10.69, 5.31], "O14": [1.41, 7.15, 3.74], "O15": [2.46, 1.36, 5.03], "O16": [10.0, 0.78, 2.23], "O17": [8.26, 1.19, 7.16], "O18": [8.86, 2.32, 9.85], "O19": [8.72, 3.81, 4.57], "O20": [0.76, 10.02, 3.03], "O21": [8.19, 4.95, 10.36], "O22": [0.47, 8.38, 8.57], "O23": [3.87, 9.91, 2.3], "O24": [2.87, 8.77, 5.28], "O25": [8.31, 9.67, 8.05], "O26": [4.74, 6.94, 1.35], "O27": [3.66, 5.22, 3.93], "O28": [5.63, 8.47, 4.0], "O29": [10.45, 9.1, -0.01], "O30": [10.24, 5.45, 3.1], "O31": [7.9, 7.93, 10.43], "O32": [3.59, 4.81, 8.78], "O33": [10.65, 6.36, 0.24], "O34": [5.71, 0.81, 1.76], "O35": [0.77, 2.86, 8.81], "O36": [5.37, 4.53, 0.22], "O37": [4.52, 6.53, 6.08], "O38": [5.31, 8.5, 7.76], "O39": [2.96, -0.4, 8.24], "O40": [6.33, 2.83, 9.13], "O41": [6.06, 6.21, 9.04], "O42": [3.1, 2.01, 10.81], "O43": [4.62, 3.0, 5.43], "O44": [2.4, 5.02, 1.35], "O45": [8.42, 0.02, 10.83], "O46": [0.68, 5.55, 8.78], "O47": [0.11, 0.12, 7.93], "O48": [1.96, 4.44, 5.77], "O49": [3.23, 2.32, 8.07], "O50": [1.15, 3.18, 3.33], "O51": [1.83, 8.14, 1.21], "O52": [6.68, 4.62, 6.57], "O53": [9.13, 4.09, 7.77], "O54": [2.13, 7.05, 7.15], "O55": [10.56, 2.51, 5.88], "O56": [5.52, 8.52, 10.67], "O57": [10.68, 3.56, 0.59], "O58": [6.91, 1.3, 4.12], "O59": [7.58, 6.55, 1.63], "O60": [3.23, 7.63, 9.7], "O61": [6.18, 4.54, 3.26], "O62": [4.07, 2.88, 2.43], "O63": [1.91, 1.2, 2.07], "Sc64": [10.06, 7.41, 4.41], "Sc65": [0.09, 4.18, 4.66], "Sc66": [9.51, 1.89, 0.65], "Sc67": [7.46, 0.83, 9.07], "Sc68": [2.32, 8.95, 3.33], "Sc69": [8.28, 4.92, 2.87], "Sc70": [6.18, 2.53, 2.78], "Sc71": [9.14, 7.6, 0.65], "Sc72": [4.33, 9.62, 9.21], "Sc73": [4.37, 3.19, 9.66], "Sc74": [5.67, 10.42, 3.31], "Sc75": [9.24, 10.09, 2.96], "Sc76": [8.39, 1.95, 5.29], "Sc77": [3.9, 1.34, 6.37], "Sc78": [4.17, 6.64, 8.16], "Sc79": [3.02, 3.25, 4.24], "Sc80": [0.97, 10.42, 0.84], "Sc81": [5.35, 4.88, 5.12], "Sc82": [6.25, 6.8, 0.02], "Sc83": [10.0, 2.2, 7.77], "Sc84": [7.33, 7.86, 3.26], "Sc85": [7.17, 3.7, -0.13], "Sc86": [10.22, 4.27, 10.02], "Sc87": [0.98, 6.3, 1.9], "Sc88": [4.82, 8.74, 5.77], "Sc89": [7.22, 7.95, 8.52], "Sc90": [1.62, 9.13, 6.96], "Sc91": [7.28, 4.61, 8.44], "Sc92": [1.68, 3.15, 1.28], "Sc93": [10.01, 9.87, 9.41], "Sc94": [1.87, 1.11, 9.23], "Sc95": [1.27, 7.26, 10.09], "Sc96": [8.44, 5.31, 6.04], "Sc97": [4.36, 5.07, 1.99], "Sc98": [3.74, 8.54, 0.66], "Sc99": [0.73, 1.2, 3.98], "Sc100": [2.01, 4.13, 7.79], "Sc101": [3.73, 1.02, 1.32], "Sc102": [9.27, 10.05, 6.22], "Sc103": [10.61, 6.81, 7.54], "Sc104": [2.6, 6.42, 5.29], "Ga105": [6.76, 10.26, 0.19]}}, "gap_in_hse06_ev": 5.51, "gap_in_r2scan_ev": 4.24, "levels": [{"charges": "+1/0", "above_valence_edge_in_hse06_ev": 0.94, "below_conduction_edge_in_hse06_ev": 4.57, "above_valence_edge_in_r2scan_ev": 0.23, "notes_on_hse06": ["Here the spin changes on the atoms beside the Ga, and hardly on the Ga itself."]}, {"charges": "0/−1", "above_valence_edge_in_hse06_ev": 5.11, "below_conduction_edge_in_hse06_ev": 0.4, "above_valence_edge_in_r2scan_ev": 4.22}, {"charges": "−1/−2", "above_valence_edge_in_hse06_ev": 3.67, "below_conduction_edge_in_hse06_ev": 1.84, "above_valence_edge_in_r2scan_ev": 2.94}, {"charges": "0/−2", "above_valence_edge_in_hse06_ev": 4.39, "below_conduction_edge_in_hse06_ev": 1.12, "above_valence_edge_in_r2scan_ev": 3.58}], "vertical_levels": [{"from_charge": "+1", "to_charge": "0", "above_valence_edge_in_hse06_ev": 2.6, "below_conduction_edge_in_hse06_ev": 2.91}, {"from_charge": "−1", "to_charge": "0", "above_valence_edge_in_hse06_ev": 3.51, "below_conduction_edge_in_hse06_ev": 2.0}, {"from_charge": "−1", "to_charge": "−2", "above_valence_edge_in_hse06_ev": 5.67, "below_conduction_edge_in_hse06_ev": -0.16, "notes_on_hse06": ["Here it lies within the conduction band."]}, {"from_charge": "−2", "to_charge": "−1", "above_valence_edge_in_hse06_ev": 2.04, "below_conduction_edge_in_hse06_ev": 3.46}], "u_by_charge_in_hse06_ev": {"−1": -1.44}, "states_in_hse06": [{"charge": "+1", "unpaired_electrons": 1, "carriers": "on or beside the defect", "lowest_of_the_charges_tried_at_fermi_levels": "below 0.94 eV", "formation_energy_in_r2scan_ev": 4.0, "correction_included_in_hse06_ev": 0.03, "bonds_of_the_added_Ga": "O at 1.82, O at 1.84, O at 1.87, O at 1.88 Å", "atoms_with_most_spin": [{"atom": "O45", "spin": 0.55, "from_the_added_atom_angstrom": 1.9, "bonds": "Ga at 1.87, Sc at 2.16, Sc at 2.20 Å"}, {"atom": "O18", "spin": 0.43, "from_the_added_atom_angstrom": 3.4, "bonds": "Sc at 2.12, Sc at 2.17, Sc at 2.21, Sc at 2.76 Å"}], "other_minima": [{"uncorrected_energy_over_this_in_hse06_ev": 0.59, "unpaired_electrons": 1, "carriers": "some trapped elsewhere in the film"}], "unpaired_electrons_tried_in_either_method": [1], "starts": {"HSE06": 3, "r²SCAN": 14}, "largest_force_ev_per_angstrom": 0.015, "relaxed_positions_of_atoms_that_moved_over_0.15_angstrom": {"O1": [8.0, 3.14, 1.71], "O2": [8.12, 6.58, 4.4], "O4": [9.38, 8.42, 2.71], "O6": [5.09, 0.67, 8.86], "O7": [10.35, 8.6, 5.95], "O8": [7.68, 9.49, 4.58], "O10": [7.06, 9.68, 1.99], "O13": [5.04, 10.57, 5.45], "O17": [8.13, 1.26, 6.99], "O18": [8.5, 1.53, 10.0], "O20": [1.1, 10.02, 2.95], "O21": [8.16, 4.59, 10.45], "O22": [0.31, 8.44, 8.52], "O23": [4.14, 10.12, 2.17], "O25": [8.08, 9.77, 8.09], "O26": [4.9, 6.98, 1.2], "O28": [5.37, 8.31, 3.93], "O31": [7.93, 7.59, 10.49], "O32": [3.63, 4.64, 8.7], "O34": [5.89, 1.39, 0.97], "O36": [5.55, 4.43, 0.49], "O37": [4.43, 6.43, 6.18], "O39": [2.68, -0.44, 8.12], "O43": [4.57, 2.88, 5.54], "O45": [8.47, -0.24, 11.24], "O47": [-0.05, 0.19, 7.97], "O49": [2.96, 2.27, 7.98], "O51": [2.07, 8.15, 1.17], "O53": [9.17, 4.01, 8.04], "O54": [1.85, 7.13, 7.0], "O56": [5.65, 9.14, 10.41], "O58": [7.05, 1.24, 3.86], "O59": [7.72, 6.55, 1.72], "Sc64": [10.19, 7.35, 4.28], "Sc66": [9.56, 1.87, 0.79], "Sc67": [7.04, 0.86, 8.62], "Sc68": [2.61, 8.94, 3.24], "Sc71": [9.21, 7.77, 0.77], "Sc72": [4.19, 9.76, 8.98], "Sc73": [4.33, 2.81, 9.37], "Sc74": [5.76, 10.34, 3.62], "Sc75": [8.82, 10.35, 2.96], "Sc76": [8.46, 2.01, 5.17], "Sc77": [3.79, 1.18, 6.46], "Sc78": [4.27, 6.51, 8.28], "Sc81": [5.28, 4.74, 5.23], "Sc82": [6.49, 6.39, 0.1], "Sc85": [7.04, 3.31, -0.09], "Sc87": [1.14, 6.31, 1.83], "Sc88": [4.76, 8.57, 5.8], "Sc89": [7.13, 7.96, 8.71], "Sc90": [1.42, 9.13, 6.79], "Sc94": [1.68, 1.08, 9.21], "Sc96": [8.37, 5.46, 5.99], "Sc98": [3.93, 8.6, 0.46], "Sc102": [8.93, 10.03, 6.11], "Ga105": [6.65, 10.5, 0.39]}}, {"charge": "0", "unpaired_electrons": 0, "lowest_of_the_charges_tried_at_fermi_levels": "above 0.94 eV and below 4.39 eV", "formation_energy_in_r2scan_ev": 4.23, "bonds_of_the_added_Ga": "O at 1.84, O at 1.84, O at 1.87, O at 1.91 Å", "unpaired_electrons_tried_in_either_method": [0], "starts": {"HSE06": 1, "r²SCAN": 15}, "largest_force_ev_per_angstrom": 0.018, "relaxed_positions_of_atoms_that_moved_over_0.15_angstrom": {"O1": [7.98, 3.2, 1.68], "O2": [8.14, 6.54, 4.4], "O4": [9.39, 8.44, 2.71], "O5": [0.42, 0.4, 10.81], "O6": [5.13, 0.71, 8.84], "O7": [10.32, 8.54, 6.01], "O8": [7.62, 9.45, 4.57], "O9": [9.72, 0.12, 4.98], "O10": [6.93, 9.58, 2.07], "O13": [5.02, 10.57, 5.5], "O16": [9.76, 1.34, 2.85], "O17": [8.17, 1.21, 6.89], "O18": [8.5, 1.52, 10.0], "O20": [1.04, 10.05, 2.85], "O21": [8.23, 4.57, 10.37], "O22": [0.21, 8.46, 8.54], "O23": [4.12, 10.17, 2.24], "O25": [8.07, 9.8, 8.19], "O26": [5.01, 6.97, 1.25], "O28": [5.3, 8.27, 4.0], "O29": [10.71, 9.05, 0.01], "O30": [10.34, 5.57, 3.06], "O31": [8.02, 7.56, 10.47], "O32": [3.59, 4.65, 8.73], "O33": [10.75, 6.45, 0.31], "O34": [5.94, 1.35, 0.99], "O35": [0.56, 2.9, 8.83], "O36": [5.6, 4.43, 0.49], "O37": [4.34, 6.46, 6.21], "O39": [2.66, -0.47, 8.26], "O41": [6.06, 6.18, 9.21], "O43": [4.58, 2.95, 5.58], "O45": [8.72, -0.49, 11.83], "O47": [-0.01, 0.23, 8.08], "O49": [2.92, 2.26, 8.0], "O51": [2.22, 8.17, 1.31], "O52": [6.61, 4.8, 6.6], "O54": [1.84, 7.16, 7.11], "O55": [10.54, 2.41, 5.75], "O56": [5.77, 9.14, 10.41], "O58": [7.01, 1.21, 3.85], "O59": [7.8, 6.54, 1.71], "O62": [4.16, 2.8, 2.53], "Sc64": [10.15, 7.35, 4.29], "Sc66": [9.51, 1.83, 0.93], "Sc67": [7.12, 0.91, 8.59], "Sc68": [2.57, 8.99, 3.29], "Sc70": [6.23, 2.63, 2.66], "Sc71": [9.28, 7.81, 0.78], "Sc72": [4.26, 9.82, 9.01], "Sc73": [4.31, 2.8, 9.38], "Sc74": [5.75, 10.33, 3.66], "Sc75": [8.79, 10.36, 2.86], "Sc76": [8.63, 1.9, 4.96], "Sc78": [4.27, 6.51, 8.31], "Sc80": [1.28, 10.29, 0.79], "Sc82": [6.57, 6.36, 0.11], "Sc84": [7.12, 7.83, 3.24], "Sc85": [7.09, 3.28, -0.15], "Sc86": [10.28, 4.37, 10.16], "Sc87": [1.21, 6.34, 1.87], "Sc88": [4.69, 8.58, 5.85], "Sc89": [7.13, 7.98, 8.75], "Sc90": [1.37, 9.17, 6.88], "Sc93": [9.87, 9.99, 9.54], "Sc94": [1.6, 1.09, 9.22], "Sc95": [1.27, 7.28, 9.91], "Sc98": [4.03, 8.59, 0.51], "Sc102": [8.85, 9.97, 6.09], "Sc103": [10.44, 6.86, 7.52], "Ga105": [6.78, 10.47, 0.44]}}, {"charge": "−1", "unpaired_electrons": 1, "carriers": "on or beside the defect", "formation_energy_in_r2scan_ev": 8.45, "correction_included_in_hse06_ev": 0.12, "bonds_of_the_added_Ga": "O at 1.94, O at 1.95, O at 1.98, O at 1.99, Sc at 3.34 Å", "atoms_with_most_spin": [{"atom": "Ga105", "spin": 0.33}, {"atom": "Sc67", "spin": 0.15, "from_the_added_atom_angstrom": 3.3, "bonds": "O at 2.02, O at 2.10, O at 2.11, O at 2.15, O at 2.25, Ga at 3.34 Å"}, {"atom": "O56", "spin": 0.1, "from_the_added_atom_angstrom": 1.9, "bonds": "Ga at 1.94, Sc at 2.07, Sc at 2.14, Sc at 2.45 Å"}], "other_minima": [{"uncorrected_energy_over_this_in_hse06_ev": -0.46, "unpaired_electrons": 1, "carriers": "some trapped elsewhere in the film"}], "unpaired_electrons_tried_in_either_method": [1], "starts": {"HSE06": 2, "r²SCAN": 23}, "largest_force_ev_per_angstrom": 0.024, "relaxed_positions_of_atoms_that_moved_over_0.15_angstrom": {"O1": [7.99, 3.21, 1.7], "O2": [8.11, 6.56, 4.39], "O4": [9.36, 8.46, 2.71], "O5": [0.45, 0.4, 10.8], "O6": [5.11, 0.68, 8.83], "O7": [10.3, 8.54, 6.0], "O8": [7.58, 9.46, 4.52], "O9": [9.7, 0.12, 4.95], "O10": [6.9, 9.6, 1.98], "O13": [5.0, 10.57, 5.45], "O16": [9.74, 1.47, 2.93], "O17": [8.18, 1.18, 6.92], "O18": [8.59, 1.54, 10.03], "O20": [1.02, 10.07, 2.84], "O21": [8.23, 4.57, 10.37], "O22": [0.2, 8.46, 8.53], "O23": [4.07, 10.16, 2.25], "O25": [8.12, 9.73, 8.1], "O26": [5.01, 6.96, 1.26], "O28": [5.29, 8.26, 3.96], "O29": [10.72, 9.05, -0.02], "O31": [8.05, 7.58, 10.46], "O32": [3.61, 4.63, 8.71], "O33": [10.74, 6.46, 0.31], "O34": [5.91, 1.38, 1.02], "O35": [0.56, 2.9, 8.83], "O36": [5.63, 4.45, 0.51], "O37": [4.33, 6.46, 6.21], "O39": [2.65, -0.5, 8.26], "O41": [6.07, 6.16, 9.21], "O43": [4.57, 2.95, 5.58], "O45": [8.87, -0.47, 12.04], "O47": [0.01, 0.23, 8.1], "O49": [2.92, 2.24, 7.99], "O51": [2.19, 8.16, 1.31], "O52": [6.59, 4.8, 6.61], "O53": [9.04, 3.99, 7.68], "O54": [1.8, 7.16, 7.1], "O56": [5.66, 9.0, 10.42], "O58": [7.0, 1.21, 3.85], "O59": [7.81, 6.54, 1.69], "Sc64": [10.13, 7.35, 4.28], "Sc66": [9.55, 1.86, 0.97], "Sc67": [7.13, 0.8, 8.71], "Sc68": [2.54, 8.99, 3.28], "Sc70": [6.22, 2.63, 2.66], "Sc71": [9.28, 7.83, 0.78], "Sc72": [4.25, 9.77, 9.01], "Sc73": [4.33, 2.75, 9.36], "Sc74": [5.74, 10.33, 3.6], "Sc75": [8.75, 10.41, 2.78], "Sc76": [8.63, 1.89, 4.97], "Sc78": [4.29, 6.5, 8.31], "Sc80": [1.28, 10.29, 0.78], "Sc81": [5.24, 4.83, 5.21], "Sc82": [6.56, 6.36, 0.11], "Sc83": [9.89, 2.14, 7.69], "Sc84": [7.12, 7.86, 3.2], "Sc85": [7.11, 3.27, -0.14], "Sc86": [10.29, 4.36, 10.17], "Sc87": [1.2, 6.33, 1.87], "Sc88": [4.69, 8.59, 5.82], "Sc89": [7.13, 7.98, 8.74], "Sc90": [1.34, 9.18, 6.88], "Sc93": [9.87, 10.0, 9.56], "Sc94": [1.6, 1.07, 9.21], "Sc95": [1.26, 7.28, 9.9], "Sc98": [4.04, 8.59, 0.53], "Sc102": [8.81, 9.96, 6.04], "Sc103": [10.42, 6.86, 7.51], "Ga105": [6.85, 10.51, 0.23]}}, {"charge": "−2", "unpaired_electrons": 0, "carriers": "on or beside the defect", "lowest_of_the_charges_tried_at_fermi_levels": "above 4.39 eV", "formation_energy_in_r2scan_ev": 11.39, "correction_included_in_hse06_ev": 0.4, "bonds_of_the_added_Ga": "O at 1.94, O at 1.94, O at 1.98, Sc at 2.85, Sc at 3.15 Å", "other_minima": [{"uncorrected_energy_over_this_in_hse06_ev": 1.02, "unpaired_electrons": 2, "carriers": "some trapped elsewhere in the film"}], "unpaired_electrons_tried_in_either_method": [0, 2], "starts": {"HSE06": 2, "r²SCAN": 37}, "largest_force_ev_per_angstrom": 0.023, "relaxed_positions_of_atoms_that_moved_over_0.15_angstrom": {"O2": [8.2, 6.42, 4.43], "O4": [9.51, 8.24, 2.74], "O5": [0.44, 0.36, 10.82], "O6": [5.1, 0.77, 8.41], "O7": [10.34, 8.48, 6.09], "O8": [7.19, 8.76, 5.49], "O9": [9.2, -0.21, 4.87], "O10": [7.25, 9.6, 2.54], "O11": [8.41, 6.64, 7.75], "O12": [3.15, 10.07, 10.69], "O13": [4.96, 10.6, 5.15], "O16": [9.81, 1.35, 2.86], "O17": [8.2, 1.11, 6.95], "O18": [8.78, 1.88, 9.85], "O20": [0.93, 10.06, 2.84], "O21": [8.24, 4.69, 10.39], "O22": [0.28, 8.39, 8.64], "O23": [3.84, 10.03, 2.12], "O25": [8.11, 9.8, 8.35], "O26": [4.86, 6.96, 1.13], "O28": [5.21, 8.26, 3.75], "O29": [10.53, 9.08, 0.15], "O31": [7.96, 7.53, 10.51], "O32": [3.63, 4.65, 8.65], "O35": [0.61, 2.87, 8.78], "O36": [5.65, 4.44, 0.53], "O39": [2.66, -0.49, 8.25], "O40": [6.37, 2.99, 9.04], "O41": [6.01, 6.21, 9.2], "O43": [4.58, 3.01, 5.59], "O45": [8.63, -0.33, 11.79], "O47": [0.02, 0.19, 8.13], "O49": [2.91, 2.25, 7.93], "O51": [2.06, 8.15, 1.14], "O52": [6.65, 4.76, 6.63], "O54": [1.9, 7.07, 7.11], "O55": [10.54, 2.21, 5.69], "O56": [5.72, 9.14, 10.4], "O58": [6.78, 1.44, 4.11], "O59": [7.68, 6.53, 1.79], "O61": [6.22, 4.61, 3.39], "Sc64": [10.18, 7.25, 4.36], "Sc66": [9.55, 1.88, 0.91], "Sc67": [7.1, 1.02, 8.66], "Sc68": [2.52, 8.98, 3.32], "Sc71": [9.18, 7.63, 0.81], "Sc72": [4.33, 9.9, 8.92], "Sc73": [4.33, 2.81, 9.26], "Sc75": [9.14, 10.22, 2.53], "Sc76": [8.57, 1.7, 4.94], "Sc80": [1.3, 10.25, 0.76], "Sc82": [6.49, 6.4, 0.13], "Sc83": [9.89, 2.06, 7.72], "Sc84": [7.13, 7.87, 3.48], "Sc85": [7.18, 3.38, -0.19], "Sc87": [1.13, 6.32, 1.87], "Sc88": [5.09, 8.67, 5.7], "Sc89": [7.08, 8.01, 8.8], "Sc90": [1.45, 9.08, 6.9], "Sc91": [7.35, 4.76, 8.48], "Sc93": [9.88, 9.93, 9.6], "Sc94": [1.61, 1.04, 9.18], "Sc98": [3.98, 8.61, 0.43], "Sc99": [0.87, 1.18, 3.85], "Sc102": [8.69, 9.78, 6.22], "Sc103": [10.46, 6.81, 7.58], "Ga105": [6.66, 11.13, -0.2]}}]}